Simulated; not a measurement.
{"formula": "Ca2RuIr3Ga4", "space_group": "P-4m2", "property": "electric field gradients and quadrupole couplings", "method": {"name": "r²SCAN", "program": "dft", "known_error": "These runs use's own PAW data, which differ from the ground state's."}, "notes": ["The gradients are for atoms at rest. Vzz is the tensor's principal value of largest size. A coupling is the size of eQVzz/h, for the isotope's tabulated quadrupole moment Q (Stone, IAEA, INDC(NDS)-0833, 2021). A site's number counts its element's sites in the structure's order.", "Spin–orbit coupling is left out, which can move the gradients at and beside Ir. In our tests it moved some heavy elements' by next to nothing, and Bi's in Bi₂Se₃ by over half."], "caution": "Some of these results are doubtful; see the notes after them.", "structure": {"cell": {"a": 4.248, "c": 10.077}, "sites": [["Ca", "2g", 0, 0.5, 0.2377], ["Ru", "1a", 0, 0, 0], ["Ir", "1b", 0.5, 0.5, 0], ["Ir", "2g", 0, 0.5, 0.6284], ["Ga", "1c", 0.5, 0.5, 0.5], ["Ga", "1d", 0, 0, 0.5], ["Ga", "2g", 0, 0.5, 0.8737]], "relaxed_in": "r²SCAN", "starting_structure": "a calculated one from the Alexandria database"}, "values": {"sites": {"Ca": {"Vzz_1e21_V_per_m2": 0.07, "asymmetry": 0.48, "isotope": "43Ca", "quadrupole_coupling_size_MHz": 0.072, "highest_NQR_line_MHz": 0.015}, "Ru": {"Vzz_1e21_V_per_m2": 7.14, "asymmetry": 0.0, "isotope": "101Ru", "quadrupole_coupling_size_MHz": 79.4, "highest_NQR_line_MHz": 23.8}, "Ir1": {"Vzz_1e21_V_per_m2": 23.9, "asymmetry": 0.0, "Vzz_axis": "along c", "isotope": "191Ir", "quadrupole_coupling_size_MHz": 471, "highest_NQR_line_MHz": 235}, "Ir2": {"Vzz_1e21_V_per_m2": -3.87, "asymmetry": 0.17, "Vzz_axis": "along c (towards a neighbouring Ga)", "isotope": "191Ir", "quadrupole_coupling_size_MHz": 76.3, "highest_NQR_line_MHz": 38.4}, "Ga1": {"Vzz_1e21_V_per_m2": -1.01, "asymmetry": 0.0, "isotope": "69Ga", "quadrupole_coupling_size_MHz": 4.2, "highest_NQR_line_MHz": 2.1}, "Ga2": {"Vzz_1e21_V_per_m2": -0.67, "asymmetry": 0.0, "isotope": "69Ga", "quadrupole_coupling_size_MHz": 2.76, "highest_NQR_line_MHz": 1.38}, "Ga3": {"Vzz_1e21_V_per_m2": -1.41, "asymmetry": 0.11, "isotope": "69Ga", "quadrupole_coupling_size_MHz": 5.84, "highest_NQR_line_MHz": 2.93}}}, "ground_state": {"method": "r²SCAN", "program": "dft", "energy_above_hull_meV_per_atom": 45, "magnetic_order": "none"}, "notes_on_the_results": {"notes": ["By Löwdin's projections in the DFT code, Ir1's d orbitals hold 8.16 electrons, and dxy + dx²−y² − (dxz + dyz)/2 − dz² is −0.18, with z along the axis of Vzz; Ir2's d orbitals hold 8.26 electrons, and dxy + dx²−y² − (dxz + dyz)/2 − dz² is +0.01, with z along the axis of Vzz. These counts move charge from anions to cations, so they compare only between sites with like neighbours, and to about 0.03 electron. A positive imbalance makes Vzz more positive, but uneven p orbitals, which aren't counted, often outweigh it.", "The gradient at Ir1 and Ir2 is less sure than the known error says.", "At Ca, Ru, Ga1, Ga2 and Ga3, a coarser mesh of k-points may change the gradient by up to a quarter, or by 0.04 × 10²¹ V/m² where it is small."]}, "run_times": {"this_property": ["r²SCAN single point with electric field gradients (10 atoms, 2,250 k-points): 4.3 min on 4 vCPUs (Intel Xeon).", "r²SCAN single point with electric field gradients on a coarser k-mesh as a check (10 atoms, 1,024 k-points): 97 s on 4 vCPUs (Intel Xeon).", "r²SCAN single point (10 atoms, 486 k-points): 54 s on 4 vCPUs (AMD EPYC).", "Together these used 27 vCPU-minutes."]}}